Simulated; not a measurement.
{"formula": "Ti3Ni3PdAs4", "space_group": "Pm", "property": "orbital make-up of the electronic states", "method": {"name": "r²SCAN, with Löwdin's projections of the states", "program": "our DFT code", "known_error": "In our tests on 61 crystals, our DFT code and VASP agreed within 0.05 eV on a centre and 1 point on a share nine times in ten, but another choice of orbitals often changes a share by 10 to 60% of itself, and typically moves a centre by 0.1 eV, or by 0.3 for an early metal's d and 0.7 for a metal's p."}, "notes": ["Our DFT code projects the states on free atoms' orbitals, made orthogonal by Löwdin's method, and our own script averages over energy, so counts and shares are approximate.", "A shell's centre is the mean energy of the middle 80% of its filled states, over all its element's atoms, and its marks are the means around their 10% and 90% points. Its count includes its share of the bonds, so a formally empty shell has one too.", "Energies are from the Fermi level, and states are counted down to −12 eV, or −17 for Ti 3d, As 4s and As 4p. A shell may have gaps between its marks, so its centre is a mean and needn't be a level. Weight in a distant band can pull a mark far out, and the centre too.", "Densities of states are of both spins, and are converged to about 5%, except beside narrow peaks and in dips. Those at the Fermi level are averaged over about 0.1 eV, so beside a steep edge they take in its tail.", "The rest of the states lies in shells that aren't named, such as most elements' outer s, or in no orbital, as between the atoms. Most metals' empty p shells aren't projected on, so their neighbours' counts and shares take in part of that weight."], "structure": {"cell": {"a": 6.24, "b": 3.721, "c": 7.105, "beta": 90.56}, "sites": [["Ti", "1a", 0, 0, 0], ["Ti", "1a", 0.4947, 0, 0.8619], ["Ti", "1b", 0.5643, 0.5, 0.4846], ["Ni", "1a", 0.4159, 0, 0.2295], ["Ni", "1a", 0.8832, 0, 0.6182], ["Ni", "1b", 0.6634, 0.5, 0.1176], ["Pd", "1b", 0.1762, 0.5, 0.735], ["As", "1a", 0.2763, 0, 0.53], ["As", "1a", 0.798, 0, 0.3002], ["As", "1b", 0.2774, 0.5, 0.079], ["As", "1b", 0.7768, 0.5, 0.8029]], "relaxed_in": "r²SCAN", "starting_structure": "a calculated one from the Open Quantum Materials Database"}, "values": {"filled_shells": {"Ti 3d": {"electrons_per_atom": 3.0, "centre_eV": -2.35, "lower_mark_eV": -6.3, "upper_mark_eV": -0.5}, "Ni 3d": {"electrons_per_atom": 8.9, "centre_eV": -2.37, "lower_mark_eV": -4.3, "upper_mark_eV": -1.0}, "Pd 4d": {"electrons_per_atom": 9.1, "centre_eV": -4.17, "lower_mark_eV": -6.0, "upper_mark_eV": -2.0}, "As 4s": {"electrons_per_atom": 1.6, "centre_eV": -12.29, "lower_mark_eV": -13.2, "upper_mark_eV": -8.1}, "As 4p": {"electrons_per_atom": 3.8, "centre_eV": -4.46, "lower_mark_eV": -6.6, "upper_mark_eV": -1.4}}, "states_at_the_fermi_level_per_eV_per_atom": 0.21, "mean_states_per_eV_per_atom_in_ranges_from_the_fermi_level": {"−1.5 to 0 eV": 0.66, "−0.3 to 0 eV": 0.2, "0 to 0.3 eV": 0.58, "0 to 1.5 eV": 0.79}, "shares_at_the_fermi_level_percent": {"Ti 3d": 57, "Ni 3d": 24, "As 4p": 11, "Pd 4d": 3, "As 4s": 1, "the rest": 4}, "states_at_the_fermi_level_per_eV_per_atom_of_its_element": {"Ti 3d": 0.44, "Ni 3d": 0.19, "Pd 4d": 0.07, "As 4s": 0.005, "As 4p": 0.066}}, "ground_state": {"method": "r²SCAN", "program": "our DFT code", "energy_above_hull_meV_per_atom": 12, "magnetic_order": "none"}, "notes_on_the_results": {"notes": ["Within 1.5 eV of the Fermi level the density of states, per eV and atom and averaged over about 0.1 eV, is highest (1.14) at −0.65 eV. Within 1.5 eV of the Fermi level it is lowest (0.19) at −0.05 eV."]}, "run_times": {"this_property": ["Our DFT code, r²SCAN single point with density of states (11 atoms, 300 k-points, 1,980-point k-mesh for the density of states): 73 s on 16 vCPUs (AMD EPYC)."]}}